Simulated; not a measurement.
{"formula": "FeCuP", "space_group": "P4/nmm", "property": "orbital make-up of the electronic states", "method": {"name": "r²SCAN, with Löwdin's projections of the states", "program": "our DFT code", "known_error": "In our tests on 61 crystals, our DFT code and VASP agreed within 0.05 eV on a centre and 1 point on a share nine times in ten, but another choice of orbitals often changes a share by 10 to 60% of itself, and typically moves a centre by 0.1 eV, or by 0.3 for an early metal's d and 0.7 for a metal's p."}, "notes": ["Our DFT code projects the states on free atoms' orbitals, made orthogonal by Löwdin's method, and our own script averages over energy, so counts and shares are approximate.", "A shell's centre is the mean energy of the middle 80% of its filled states, over all its element's atoms, and its marks are the means around their 10% and 90% points. Its count includes its share of the bonds, so a formally empty shell has one too.", "Energies are from the Fermi level, and states are counted down to −12 eV, or −17 for P 3p. A shell may have gaps between its marks, so its centre is a mean and needn't be a level. Weight in a distant band can pull a mark far out, and the centre too.", "Densities of states are of both spins, and are converged to about 5%, except beside narrow peaks and in dips. Those at the Fermi level are averaged over about 0.1 eV, so beside a steep edge they take in its tail.", "The rest of the states lies in shells that aren't named, such as most elements' outer s, or in no orbital, as between the atoms. Most metals' empty p shells aren't projected on, so their neighbours' counts and shares take in part of that weight.", "The remaining notes are on the crystal's structure and ground state.", "r²SCAN puts the magnetic metals Cr, Fe and Co too low in energy beside many of their compounds, so one that has been made can seem unstable, most of all where that element is among its competing phases.", "In square sheets of Fe in tetrahedra, r²SCAN gives moments that are too large, and often a gap. Real crystals with such sheets are mostly metals, with smaller moments or, as in FeSe and LiFeAs, no magnetic order.", "r²SCAN can give a metal moments that are too large, or that the real one lacks, and can choose the wrong order."], "caution": "The crystal's structure or ground state is in some doubt; see the notes after the results.", "values": {"filled_shells": {"Fe 3d": {"electrons_per_atom": 7.0, "centre_eV": -2.41, "lower_mark_eV": -5.3, "upper_mark_eV": -0.6}, "Cu 3d": {"electrons_per_atom": 9.7, "centre_eV": -3.31, "lower_mark_eV": -4.8, "upper_mark_eV": -2.0}, "P 3p": {"electrons_per_atom": 3.9, "centre_eV": -5.18, "lower_mark_eV": -7.3, "upper_mark_eV": -1.7}}, "states_at_the_fermi_level_per_eV_per_atom": 0.2, "mean_states_per_eV_per_atom_in_ranges_from_the_fermi_level": {"−1.5 to 0 eV": 0.72, "−0.3 to 0 eV": 0.18, "0 to 0.3 eV": 0.26, "0 to 1.5 eV": 0.56}, "shares_at_the_fermi_level_percent": {"Fe 3d": 69, "P 3p": 14, "Cu 3d": 8, "the rest": 9}, "states_at_the_fermi_level_per_eV_per_atom_of_its_element": {"Fe 3d": 0.4, "Cu 3d": 0.047, "P 3p": 0.085}}, "structure": {"origin_choice": 2, "cell": {"a": 3.607, "c": 5.548}, "sites": [["Fe", "2a", 0.75, 0.25, 0], ["Cu", "2c", 0.25, 0.25, 0.3516], ["P", "2c", 0.25, 0.25, 0.7591]], "relaxed_in": "r²SCAN", "starting_structure": "a guess, made by putting other elements into a known structure and scaling its cell"}, "ground_state": {"method": "r²SCAN", "program": "our DFT code", "energy_above_hull_meV_per_atom": 114, "magnetic_order": "antiferromagnetic"}, "notes_on_the_results": {"notes": ["Within 1.5 eV of the Fermi level the density of states, per eV and atom and averaged over about 0.1 eV, is highest (1.29) at −0.60 eV. It stays above half of that from −1.78 to −0.38 eV, which reaches beyond those 1.5 eV. Within 1.5 eV of the Fermi level it is lowest (0.17) at −0.15 eV.", "The remaining notes are on the crystal's structure and ground state.", "In its magnetic order, a distortion strains the crystal by up to 1.3%, which is averaged out in the structure that is given."]}, "run_times": {"this_property": ["Our DFT code, r²SCAN single point with density of states (12 atoms, 7×7×7 k-mesh, 2,028-point k-mesh for the density of states, spin-polarised): 23 s on 16 vCPUs (AMD EPYC)."]}}